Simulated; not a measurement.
{"formula": "Rb2NaGeBr5", "space_group": "Cmc2_1", "property": "effective masses", "method": {"name": "r²SCAN+rVV10 without spin–orbit coupling or phonons, as the bare bands' conductivity masses, averaged over each edge's carriers at 300 K", "program": "The DFT code and BoltzTraP2 26.3.1", "known_error": "In our tests against HSE06 with spin–orbit coupling, r²SCAN's mean masses were 8% off for the electrons of 12 semiconductors and 13% off for the holes of nine, which were mostly too light."}, "notes": ["A carrier's mass is the harmonic mean over directions.", "The distance to the next band is the least at one k-point, among the states within 0.1 eV of the edge.", "Values are capped at 50 mₑ. A heavier mass is only rough, and the interpolation's noise can make it far too light.", "Coordinates of k are in the reciprocal axes of the conventional cell.", "The remaining notes are on the crystal's structure and ground state.", "The gap of a halide in r²SCAN+rVV10 is typically 25 to 35% too narrow, by our tests."], "values": {"electron_mass_mₑ": 0.91, "electron_masses_by_direction_mₑ": {"along c": 0.56, "along a": 0.68, "along b": "over 50"}, "electron_density_of_states_mass_mₑ": 2.8, "effective_density_of_conduction_states_at_300_K_per_cm3": 1.2e+20, "conduction_bottom_at": "near k = (0.23, 0, 0)", "distance_to_the_next_conduction_band_eV": 0.45, "hole_mass_mₑ": 0.92, "hole_masses_by_direction_mₑ": {"along a": 0.5, "along c": 0.78, "along b": "over 50"}, "hole_density_of_states_mass_mₑ": 1.9, "effective_density_of_valence_states_at_300_K_per_cm3": 6.7e+19, "valence_top_at": "zone-boundary point k = (0.5, 0.5, 0)", "distance_to_the_next_valence_band_eV": 0.3}, "structure": {"cell": {"a": 4.804, "b": 18.554, "c": 13.336}, "sites": [["Rb", "4a", 0, 0.1113, 0], ["Rb", "4a", 0, 0.1431, 0.3729], ["Na", "4a", 0, 0.215, 0.6569], ["Ge", "4a", 0, 0.4633, 0.2357], ["Br", "4a", 0, 0.055, 0.6396], ["Br", "4a", 0, 0.2877, 0.0261], ["Br", "4a", 0, 0.3305, 0.3074], ["Br", "4a", 0, 0.3705, 0.6845], ["Br", "4a", 0, 0.4898, 0.9196]], "relaxed_in": "r²SCAN+rVV10", "starting_structure": "a calculated one from the Alexandria database"}, "ground_state": {"method": "r²SCAN+rVV10", "program": "dft", "energy_above_hull_meV_per_atom": 57, "magnetic_order": "none"}, "notes_on_the_results": {"notes": ["Electrons, whose edge lies at a point near k = (0.23, 0, 0): 0.56 mₑ along c, 0.68 along a and 110 along b, with a harmonic mean of 0.91. Their density-of-states mass, with all bands and valleys, is 2.79 mₑ. At the edge's own wavevector, the next band lies 0.65 eV higher. Among the states within 0.1 eV of the edge, that vertical distance falls to about 0.45 eV.", "Holes, whose edge lies at the zone-boundary point k = (0.5, 0.5, 0): 0.50 mₑ along a, 0.78 along c and 300 along b, with a harmonic mean of 0.92. Their density-of-states mass, with all bands and valleys, is 1.93 mₑ. At the edge's own wavevector, the next band lies 0.50 eV lower. Among the states within 0.1 eV of the edge, that vertical distance falls to about 0.30 eV."]}, "run_times": {"this_property": ["r²SCAN+rVV10 single point with band energies, 6 runs (18 atoms, 20 k-points): from 15 s (bands at 28 k-points) to 99 s (bands at 204 k-points) on 16 vCPUs (Intel Xeon), summing to 6.3 min.", "BoltzTraP2, band interpolation and Boltzmann transport (18 atoms, 4 bands, 691 irreducible k-points): 14 s on 4 vCPUs (AMD EPYC).", "Together these used 1.7 vCPU-hours."]}}